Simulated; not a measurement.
{"formula": "Al5P3Se3", "space_group": "Pmm2", "property": "electronic permittivity and Born charges", "method": {"name": "HSE06 perturbation theory, with the ions held, on the structure from r²SCAN", "program": "dft", "known_error": "In our tests of HSE06 on 19 crystals without moments, the electronic permittivity was typically 2% from the measured one, and at worst 35% too low."}, "notes": ["The indices and the reflectance, at normal incidence, hold well below the gap and above the vibrations, and the polarisability is by Clausius and Mossotti's relation. A single permittivity is a mean over directions, and the single index and the reflectance follow from the mean electronic permittivity. The principal indices are listed lowest first, and the birefringence is their spread.", "Tensors have x along a and y in the plane of a and b, and a Born tensor is that of the atom at its site's listed position, with a row for each direction of the field. An element's sites are numbered in the structure's order.", "The structure's stability wasn't tested in HSE06.", "The remaining notes are on the crystal's structure and ground state.", "The gap in r²SCAN is typically 20 to 30% too narrow, by our tests."], "caution": "Some of these results are doubtful; see the notes after them.", "structure": {"cell": {"a": 3.866, "b": 11.598, "c": 5.53}, "sites": [["Al", "1a", 0, 0, 0], ["Al", "2g", 0, 0.3379, 0.0051], ["Al", "2h", 0.5, 0.1642, 0.4965], ["P", "1c", 0.5, 0, 0.7499], ["P", "2g", 0, 0.1679, 0.2482], ["Se", "1b", 0, 0.5, 0.2512], ["Se", "2h", 0.5, 0.3387, 0.7344]], "relaxed_in": "r²SCAN", "starting_structure": "a calculated one, made by putting other elements into a structure from the Materials Project or the Crystallography Open Database and relaxing it with the learned potential PET-OMat"}, "values": {"electronic_permittivity": 6.28, "refractive_index": 2.51, "principal_refractive_indices": [2.503, 2.506, 2.51], "birefringence": 0.008, "reflectance_below_the_gap": 0.185, "electronic_polarisability_Å3_per_formula_unit": 37.8, "electronic_permittivity_tensor": [[6.3, 0, 0], [0, 6.28, 0], [0, 0, 6.26]], "born_charges_e": [{"site": "Al1", "mean": 2.16, "tensor": [[2.25, 0, 0], [0, 2.01, 0], [0, 0, 2.23]]}, {"site": "Al2", "mean": 2.53, "tensor": [[2.61, 0, 0], [0, 2.86, 0.56], [0, -0.51, 2.12]]}, {"site": "Al3", "mean": 2.28, "tensor": [[2.27, 0, 0], [0, 2.1, -0.09], [0, 0.03, 2.46]]}, {"site": "P1", "mean": -2.14, "tensor": [[-2.23, 0, 0], [0, -1.88, 0], [0, 0, -2.3]]}, {"site": "P2", "mean": -2.15, "tensor": [[-2.19, 0, 0], [0, -2.09, 0], [0, 0.12, -2.17]]}, {"site": "Se1", "mean": -1.77, "tensor": [[-0.95, 0, 0], [0, -3.07, 0], [0, 0, -1.31]]}, {"site": "Se2", "mean": -1.79, "tensor": [[-2.23, 0, 0], [0, -1.4, -0.71], [0, -0.46, -1.73]]}]}, "ground_state": {"method": "r²SCAN", "program": "dft", "energy_above_hull_meV_per_atom": 5, "magnetic_order": "none"}, "notes_on_the_results": {"notes": ["Those differ slightly, which adds to the error of any difference between the runs, and can by itself fail a check.", "The field's k-mesh was a little too coarse. So HSE06's response is corrected by two thirds of the change that r²SCAN shows from that mesh to a converged one, since HSE06's electronic permittivity changed by about that share in our tests. Uncorrected, the mean electronic permittivity is 6.19.", "Where the gap without exact exchange is narrow or closed, as it is here, HSE06's electronic permittivity can be far off."]}, "run_times": {"this_property": ["HSE06 single point (11 atoms, 32 k-points): 17 s on 16 vCPUs (AMD EPYC).", "HSE06 DFPT permittivity and Born charges with their ground state (11 atoms, 32 k-points): 13 min on 16 vCPUs (AMD EPYC).", "r²SCAN DFPT permittivity and Born charges with their ground state (11 atoms, 32 k-points): 38 s on 16 vCPUs (AMD EPYC).", "r²SCAN DFPT permittivity and Born charges with their ground state (11 atoms, 100 k-points, further k-points of its own for the field's response): 32 s on 16 vCPUs (AMD EPYC).", "Together these used 4.0 vCPU-hours."]}}